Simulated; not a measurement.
{"formula": "GdYS3", "space_group": "Pnma", "property": "relaxed structure and formation energy", "method": {"name": "r²SCAN", "program": "dft", "known_error": "On compounds other than oxides and halides in our tests, it missed measured formation enthalpies by 0.06 eV per atom and volumes by 1.6% on average. Its competing phases and elements may have used any of our builds. Put on one zero, their energies agreed within 0.13 meV per atom in nine of ten, but about one magnetic run in fifty ended in another state."}, "notes": ["A learned potential took the relaxation's first steps, and DFT finished it. No distortion of lower symmetry was looked for, except any that an order of spins or orbitals brings, so the crystal may be unstable against one.", "The hull is built from a list of measured and predicted phases of these elements, in the same method. Most of those were relaxed by a learned potential and then loosely by DFT, which in a few left the potential's cell as it was.", "In our tests the cohesive energies of 22 transition metals missed by 0.4 eV per atom on average, and a compound carries its elements' errors in proportion.", "A label such as S1 counts that element's sites, in the structure's order.", "The gap in r²SCAN is typically 20 to 30% too narrow, by our tests.", "r²SCAN can choose the wrong magnetic order, or give one to a crystal that really has none."], "values": {"formation_energy_eV_per_atom": -2.378, "energy_above_hull_meV_per_atom": 5, "cohesive_energy_eV_per_atom": 5.78, "band_gap_eV": 1.11, "gap_is_direct": false, "least_direct_gap_eV": 1.15, "density_g_per_cm3": 5.18, "volume_Å3_per_atom": 21.94, "magnetic_order": "antiferromagnetic", "kind_of_order_is_decided_in_this_method": true, "net_moment_μB_per_formula_unit": 0.0, "dimensions_of_bonding": 3, "is_polar": false, "nearest_neighbours_Å": {"Y–S": 2.73, "Gd–S": 2.76}, "neighbours": {"Gd": "8 S at 2.76 to 3.09 Å", "Y": "7 S at 2.73 to 2.90 Å", "S1": "3 Y (2 at 2.73 and 1 at 2.90 Å) and 2 Gd at 3.04 and 3.09 Å", "S2": "4 Gd (2 at 2.76 and 2 at 2.92 Å) and 1 Y at 2.80 Å", "S3": "3 Y (2 at 2.78 and 1 at 2.90 Å) and 2 Gd at 2.87 Å"}, "shortest_distances_of_other_pairs_Å": {"Gd–Y": 3.87, "Gd–Gd": 3.92, "Y–Y": 3.92}, "lowest_mixture_of_other_formulas": [{"formula": "Gd2S3", "space_group": "Pnma", "share_of_atoms": 0.5, "formation_energy_eV_per_atom": -2.356, "structure_is_from": "the Materials Project"}, {"formula": "Y2S3", "space_group": "Ia-3", "share_of_atoms": 0.5, "formation_energy_eV_per_atom": -2.408, "structure_is_by_analogy": true}], "energy_above_that_mixture_meV_per_atom": 5}, "structure": {"cell": {"a": 7.345, "b": 3.92, "c": 15.244}, "sites": [["Gd", "4c", 0.1419, 0.25, 0.2038], ["Y", "4c", 0.2671, 0.25, 0.9572], ["S", "4c", 0.0113, 0.25, 0.3932], ["S", "4c", 0.1505, 0.25, 0.7822], ["S", "4c", 0.3756, 0.25, 0.5663]], "relaxed_in": "r²SCAN", "before_relaxation": {"source": "a guess, made by putting other elements into another crystal's structure, and relaxing or resizing it with learned potentials", "space_group": "Pnma", "cell": {"a": 7.34, "b": 3.934, "c": 15.173}, "sites": [["Gd", "4c", 0.1401, 0.25, 0.2044], ["Y", "4c", 0.2667, 0.25, 0.9573], ["S", "4c", 0.011, 0.25, 0.3931], ["S", "4c", 0.1519, 0.25, 0.7817], ["S", "4c", 0.3755, 0.25, 0.5663]]}}, "notes_on_the_results": {"notes": ["Through its 8 S, Gd shares faces with 4 Gd and 1 Y, edges with 4 Y, and corners with 4 Gd and 5 Y. Through its 7 S, Y shares a face with 1 Gd, edges with 4 Gd and 6 Y, and corners with 5 Gd.", "The formation energy is relative to ferromagnetic hcp Gd, hcp Y (ferromagnetic in r²SCAN, unlike the real metal; the moments lower that metal by about 40 meV per Y atom) and orthorhombic S₈.", "The Y₂S₃ in the mixture lies 9 meV per atom below a measured form, which is in space group P2_1/m (COD 4030479).", "Only estimates put some other structures of this formula higher, so one may still be lower. They rest partly on a stored DFT result in the DFT code's r²SCAN+rVV10, shifted by a fit to the scale of the DFT code's r²SCAN, and partly on a structure that a learned potential relaxed, and DFT didn't. Of those with another symmetry than this one, the nearest is in space group P2_1/m, and is estimated to lie about 15 meV per atom higher.", "The relaxed crystal is itself among the listed phases, one built by analogy with a form of CeDyS₃.", "The band gap is indirect, from a point near k = (0.42, 0, 0) to Γ. The least direct gap lies at Γ. Here k is in the reciprocal axes of the conventional cell."]}, "run_times": {"relaxation_and_ground_state": ["The learned potential PET-OMat, first guess at the structure, which DFT may not use (20 atoms): 10 s on 4 vCPUs (AMD EPYC).", "r²SCAN single point, 6 runs (20 atoms, spin-polarised): from 14 s (30 k-points, light settings) to 22 s (32 k-points, light settings) on 4 vCPUs, summing to 1.7 min.", "r²SCAN single point, 11 runs (spin-polarised): from 6 s (20 atoms, 30 k-points, light settings) to 32 s (20 atoms, 100 k-points) on 16 vCPUs, summing to 3.2 min.", "r²SCAN relaxation (20 atoms, 40 k-points, spin-polarised, 6 steps): 25 s on 16 vCPUs (Intel Xeon).", "r²SCAN single point with band energies, 3 runs (20 atoms, 100 k-points, spin-polarised): from 20 s (bands at 14 k-points) to 32 s (bands at 45 k-points) on 16 vCPUs (AMD EPYC), summing to 74 s.", "Together these used 86 vCPU-minutes."]}}